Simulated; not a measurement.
{"formula": "Rb2SiOSe2", "space_group": "C2/m", "property": "band gap under pressure", "method": {"name": "r²SCAN+rVV10, from cells of slightly less and more volume with the shape and atoms relaxed, at 0 K", "program": "dft", "known_error": "In our tests of r²SCAN on nine mostly stiff crystals without moments, the gap's dE/d ln V was on average 1.0 eV from the measured one and its dE/dP 7 meV per GPa, though a soft crystal's error per GPa can be many times that."}, "notes": ["The remaining notes are on the crystal's structure and ground state.", "The gap in r²SCAN+rVV10 is typically 20 to 30% too narrow, by our tests."], "caution": "Some of these results are doubtful; see the notes after them.", "values": {"gap_slope_with_pressure_meV_per_GPa": 140, "gap_slope_with_log_volume_eV": -2.01, "least_direct_gap_slope_with_log_volume_eV": -2.18, "hydrostatic_bulk_modulus_GPa": 14.4}, "structure": {"cell": {"a": 13.931, "b": 6.802, "c": 9.765, "beta": 130.28}, "sites": [["Rb", "4i", 0.0701, 0, 0.324], ["Rb", "4i", 0.2949, 0, 0.1935], ["Si", "4i", 0.401, 0, 0.8458], ["O", "4g", 0, 0.3245, 0], ["Se", "4i", 0.2145, 0, 0.776], ["Se", "4i", 0.3953, 0, 0.6141]], "relaxed_in": "r²SCAN+rVV10", "starting_structure": "a calculated one, made by putting other elements into a structure from the Materials Project or the Crystallography Open Database and relaxing it with the learned potential PET-OMat"}, "ground_state": {"method": "r²SCAN+rVV10", "program": "dft", "energy_above_hull_meV_per_atom": 76, "band_gap_eV": 3.25, "magnetic_order": "none"}, "notes_on_the_results": {"notes": ["With 2% less and more volume (steps of 0.02 in ln V), and the shape and atoms relaxed, the pressure changes by +0.30 and −0.28 GPa, which is a bulk modulus of 14.4 GPa. Each 1% of volume changes a by 0.34%, b by 0.31% and c by 0.26%, and the angles too.", "The r²SCAN+rVV10 gap changes by +40 meV when squeezed and by −41 meV when stretched, so dE/d ln V is −2.01 eV and dE/dP is 139.8 meV per GPa.", "The least direct gap changes by +42 meV when squeezed and by −46 meV when stretched, so its dE/d ln V is −2.18 eV and its dE/dP is 152.1 meV per GPa.", "In this method a strain lowers the structure's energy, so it is mechanically unstable, and these results are for it with its symmetry kept."]}, "run_times": {"this_property": ["r²SCAN+rVV10 relaxation in a fixed cell, 9 runs (12 atoms, 120 k-points): from 5 s to 24 s (both of those: 1 step) on 16 vCPUs, summing to 2.1 min.", "r²SCAN+rVV10 single point with band energies, 3 runs (12 atoms, 36 k-points): from 4 s (bands at 43 k-points) to 21 s (bands at 48 k-points) on 16 vCPUs, summing to 29 s.", "Together these used 42 vCPU-minutes."]}}